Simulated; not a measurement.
{"formula": "Fe4Te3Se", "space_group": "P1", "property": "altermagnetism and spin splitting", "method": {"name": "r²SCAN+rVV10", "program": "dft", "known_error": "Its classing of a given order agreed with a second analysis for all 137 antiferromagnets in our tests, so it is as sure as the calculated order and structure."}, "notes": ["The values leave out spin–orbit coupling.", "The remaining notes are on the crystal's structure and ground state.", "In square sheets of Fe in tetrahedra, r²SCAN gives moments that are too large, and often a gap. Real crystals with such sheets are mostly metals, with smaller moments or, as in FeSe and LiFeAs, no magnetic order.", "r²SCAN+rVV10 can choose the wrong magnetic order, or give one to a crystal that really has none."], "caution": "The crystal's structure or ground state is in some doubt; see the notes after the results.", "values": {"is_altermagnet": false, "largest_spin_moment_within_a_sphere_μB": 3.03}, "structure": {"cell": {"a": 3.953, "b": 6.256, "c": 7.76, "alpha": 89.13, "beta": 88.26, "gamma": 87.98}, "sites": [["Fe", "1a", 0, 0, 0], ["Fe", "1a", 0.0315, 0.0142, 0.5096], ["Fe", "1a", 0.4672, 0.9983, 0.7474], ["Fe", "1a", 0.5069, 0.0008, 0.2634], ["Te", "1a", 0.4859, 0.269, 0.0021], ["Te", "1a", 0.5261, 0.29, 0.5003], ["Te", "1a", 0.9719, 0.7225, 0.7546], ["Se", "1a", 0.0191, 0.7777, 0.2602]], "relaxed_in": "r²SCAN+rVV10", "starting_structure": "a calculated one from the Materials Project"}, "ground_state": {"method": "r²SCAN+rVV10", "program": "dft", "energy_above_hull_meV_per_atom": 0, "magnetic_order": "antiferromagnetic"}, "notes_on_the_results": {"notes": ["In the calculated order, spins are parallel out to 2.78 Å, and opposed in all of the Fe2–Fe3 pairs at 2.86 Å and in all of the Fe2–Fe4 pairs at 2.87 Å. An element's sites are numbered as they come in the structure. The real crystal's pattern can be another.", "It isn't an altermagnet, since a translation takes one spin's atoms to the other's, which makes the two spins' bands the same at every k-point. None of the orders that were searched is one.", "The remaining notes are on the crystal's structure and ground state.", "The crystal's relaxation began in space group Pmm2 with 8 atoms in the primitive cell, and didn't keep that symmetry."]}}